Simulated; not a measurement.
{"formula": "Sc5Ge2Sb2", "space_group": "Cmce", "property": "Mössbauer parameters", "of": {"nucleus": "121Sb"}, "method": {"name": "r²SCAN", "program": "dft", "known_error": "In our tests its isomer shifts missed 16 measured ones by 0.5 mm/s on average, and its quadrupole couplings missed 83 measured ones of various elements, three of them Sb's, by 10% in the median."}, "notes": ["The parameters are for atoms at rest. Velocities are for the γ ray of 37.13 keV. The coupling is eQVzz, for the ground level's tabulated quadrupole moment Q of −543 mb (Stone, IAEA, INDC(NDS)-0833, 2021).", "The hyperfine field rests on the calculated magnetic order, leaves out its orbital and dipolar parts, and isn't given as a value. At Sb in Pd₂MnSb it was 15% too large (Phys. Rev. C 13, OSTI 7362589).", "The isomer shift is against InSb, from the density at the nucleus by a straight line that is fitted to the measured shifts of 16 sites. In our tests that line put InSb itself at +0.47 mm/s, and not at zero. How well it ranks similar crystals hasn't been tested.", "Spin–orbit coupling is left out, which can move the gradients at and beside Sb. In our tests it moved some heavy elements' by next to nothing, and Bi's in Bi₂Se₃ by over half.", "The gradients are those of the magnetic state, whose order, uneven filling of the orbitals or slight distortion can give a site a gradient or an asymmetry that the structure's symmetry forbids."], "caution": "The crystal's structure or ground state is in some doubt; see the notes after the results.", "structure": {"cell": {"a": 14.238, "b": 7.451, "c": 7.466}, "sites": [["Sc", "4a", 0, 0, 0], ["Sc", "16g", 0.1249, 0.1612, 0.3384], ["Ge", "8f", 0, 0.1411, 0.6396], ["Sb", "8d", 0.2051, 0, 0]], "relaxed_in": "r²SCAN", "starting_structure": "a calculated one from the Alexandria database"}, "values": {"sites": {"Sb": {"isomer_shift_mm_per_s": 1.35, "quadrupole_coupling_mm_per_s": 1.8, "Vzz_1e21_V_per_m2": -4.1, "asymmetry": 0.55, "Vzz_axis": "along a (towards a neighbouring Sc)", "contact_hyperfine_field_T": null}}}, "ground_state": {"method": "r²SCAN", "program": "dft", "energy_above_hull_meV_per_atom": 0, "magnetic_order": "ferromagnetic", "kind_of_order_is_decided_in_this_method": false}, "notes_on_the_results": {"notes": ["At Sb the calculation gives a contact hyperfine field of −3.9 T, counted as positive along the crystal's net spin moment.", "By Löwdin's projections, Sb's valence shell holds 1.60 s and 4.08 p electrons, of which the p orbital along the axis of Vzz holds 1.37 electrons, and the two across it 1.36 each on average. These counts move charge from anions to cations, so they compare only between sites with like neighbours, and to about 0.03 electron. In our tests an imbalance of under 0.2 electron followed the gradient poorly. In a few test crystals an s electron was worth about −19 mm/s of shift, and a p electron +1.", "The remaining notes are on the crystal's structure and ground state.", "The magnetic order is undecided, since the lowest states are too close to rank with confidence. DFT often gives a metal weak moments that the real one lacks, so this one's may not be real."]}, "run_times": {"this_property": ["r²SCAN single point with electric field gradients, 2 runs (18 atoms, spin-polarised): 1.7 min (300 k-points) and 2.8 min (560 k-points) on 16 vCPUs (AMD EPYC).", "r²SCAN single point (18 atoms, 300 k-points, spin-polarised): 2.0 min on 16 vCPUs (AMD EPYC).", "Together these used 1.7 vCPU-hours."]}}